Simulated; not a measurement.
{"formula": "Bi4Ge3O12", "space_group": "I-43d", "property": "point defect", "of": {"defect": "F on O's site"}, "method": {"name": "r²SCAN supercell at one k-point, searched from several starting structures in PBEsol, corrected for its size, and set against HSE06's band edges", "program": "VASP 6.6.1, with our DFT code for the band edges and the permittivity, and pydefect 0.10.1 for the correction", "known_error": "Twenty donors' levels were 0.15 eV from measured ones on average, but the seven deeper than 0.1 eV were 0.4 off and the worst 1.4; formation energies were 0.5 eV off for Schottky and Frenkel pairs, nearly all in halides, and a like calculation of neutral oxygen vacancies was 0.8 eV off."}, "notes": ["Charges from +1 to −3 were calculated, in a supercell of 76 atoms whose images lie 10.5 Å apart. There, at one k-point, VASP relaxed 16 defect structures with PBEsol, and then, with r²SCAN, the best at each charge that the defect held. A relaxation stops, often at its first step in the second functional, once it is predicted to gain under 4 meV more in the first or 8 meV in the second, and that gain is counted. One that runs out of steps may have up to 50 meV left. The size correction (after Kumagai and Oba) uses a static permittivity of 15.5.", "The remaining notes are on the crystal's structure and ground state.", "With spin–orbit coupling a gap in r²SCAN is usually too narrow, so it needn't be nearer the real one than the gap without."], "caution": "Some of these results are doubtful; see the notes after them.", "structure": {"cell": {"a": 10.543}, "sites": [["Bi", "16c", 0.0865, 0.0865, 0.0865], ["Ge", "12a", 0.375, 0, 0.25], ["O", "48e", 0.0383, 0.1238, 0.6804]], "relaxed_in": "r²SCAN", "starting_structure": "a measured one from the Crystallography Open Database"}, "values": {"host_band_gap_eV": 4.96, "stable_charges": [1, -1], "further_charges_may_be_stable": true, "transition_levels": [{"charges": "+1/-1", "above_valence_band_eV": 3.12, "below_conduction_band_eV": 1.84}], "formation_energy_with_fermi_level_at_valence_band_top_eV": {"+1": -1.89, "0": 2.02, "-1": 4.36}, "formation_energy_with_fermi_level_in_mid_gap_eV": 0.59, "growth_for_these_energies": {"favours_the_defect": "most", "chemical_potentials_from_elements_at_0_K_eV": {"F": -3.53, "O": -2.35}, "in_equilibrium_with": ["elemental Bi", "solid GeO₂ from the Materials Project", "solid Bi₇O₅F₁₁ from the Materials Project"]}}, "ground_state": {"method": "r²SCAN", "program": "our DFT code", "energy_above_hull_meV_per_atom": 0, "magnetic_order": "none"}, "notes_on_the_results": {"notes": ["Aligned by the mean electrostatic potential, HSE06's valence-band top lies 0.51 eV below r²SCAN's, and its conduction-band bottom 0.27 eV above r²SCAN's, whose gap is 4.17 eV with the supercell's settings. These values leave out spin–orbit coupling, which narrows the ground state's gap by 0.47 eV. Unless it is said below, a deep level stays put while those edges move, so its depth changes by that edge's shift.", "The level (+1/−1) takes more than one electron at once (negative U), and there the charge 0 lies 0.79 eV higher.", "At a charge of +1, it has 1 Ge at 1.83 Å and 1 Bi at 2.46 Å, where O had 1 Ge at 1.75 Å and 1 Bi at 2.18 Å. At a charge of −1, it has 2 Ge at 2.16 to 2.71 Å, 3 Bi at 2.46 to 2.81 Å and 2 O at 2.48 to 2.53 Å, where O had 1 Ge at 1.75 Å and 2 Bi at 2.18 to 2.61 Å, and lies 1.6 Å off the site. At a charge of −3, it has 3 Bi at 2.44 to 2.94 Å and 5 O at 2.79 to 2.93 Å, where O had 1 Ge at 1.75 Å, 2 Bi at 2.18 to 2.61 Å and 2 O at 2.79 Å, and lies 2.3 Å off the site, and one Bi atom has moved 0.8 Å towards the defect's site.", "The following capture's numbers are only for information, and aren't settled, since the energy of one of its two charges isn't. At a charge of −3 the defect can capture a hole from the valence-band top, which frees 4.04 eV. The atoms then rearrange, by 20.2 amu^½ Å in mass-weighted distance, and give 0.74 eV to phonons, so the emission peaks at 3.31 eV. Of that relaxation, 0.25 eV is the correction for the cell's size, mostly for the ions' polarisation beyond it. The motion and its forces are only those within the cell. An atom moves by 1.5 Å or more, so that distance is too long if a like site lies nearer. By the forces that set off that motion, the phonons' mean energy is 49 meV, and so the Huang–Rhys factor is 15. That makes the band 0.45 eV wide at half its height in the cold, and 0.52 eV at 300 K. The two states' parabolas cross 3.7 eV up, which is the classical barrier to capture without light. Any error in HSE06's gap passes into these energies. This capture is at the level (−2/−3), 4.04 eV above the valence-band top and 0.91 eV below the conduction-band bottom. That isn't among the levels above, since the state at a charge of −2 misses being stable by 0.16 eV where it comes nearest. In that state, with one unpaired electron and 58% of the atoms' spin on one Bi, it has 1 Ge at 2.15 Å, 2 O at 2.47 to 2.55 Å and 2 Bi at 2.49 to 2.63 Å, where O had 1 Ge at 1.75 Å and 2 Bi at 2.18 to 2.61 Å, and lies 1.8 Å off the site.", "At a charge of −3, but for the move of the conduction-band bottom to HSE06's, electrons are bound hardly more deeply than in the perfect crystal, if at all, and may lie on the host. So that charge isn't counted. Whether a charge more negative than −1 is stable isn't known, since that turns on an energy that this method can't give.", "These numbers aren't settled, and are only for information. With the Fermi level at the valence-band top, the formation energy came out at 8.72 eV at a charge of −2 and 12.76 eV at −3. Counted from the valence-band top, the runs put the level (−1/−3) at 4.20 eV.", "F₂ and O₂ are taken as no richer than at 1000 K and 1 bar, and all else is at 0 K. With the Fermi level less than 1.89 eV above the valence-band top, or less than 0.60 eV below the conduction-band bottom, its energy is below zero, so it would form until it had pushed the Fermi level back.", "At a charge of −3 it has moved so far that it is really an interstitial beside a vacancy. Only the nearest neighbours are listed, so longer bonds may be left out. In such a compound of Bi, HSE06's gap may be too wide as well as too narrow, and the levels' depths err with it. The edges' error also passes into the formation energies of charged states, and of those with a shallow or localised carrier.", "The remaining notes are on the crystal's structure and ground state.", "The ground state's band edges weren't searched for again with spin–orbit coupling, so its gap with that may be too wide.", "Without spin–orbit coupling, a wide gap in r²SCAN of an oxide of Bi is typically within about 10% of the measured edge of absorption."]}, "run_times": {"this_property": ["Our DFT code, HSE06 single point with band energies (38 atoms, 2×2×2 k-mesh, bands at 2 k-points): 2.6 min on 16 vCPUs (Intel Xeon).", "Our DFT code, r²SCAN single point with band energies (38 atoms, 32 k-points, bands at 4 k-points): 48 s on 4 vCPUs (Intel Xeon).", "Our DFT code, r²SCAN DFPT Γ-point phonons, permittivity and Born charges with their ground state (38 atoms, 3×3×3 k-mesh): 12 min on 16 vCPUs (Intel Xeon).", "pydefect, finite-size charge corrections, 19 runs: 2 to 4 s each on 4 vCPUs (Intel Xeon), summing to 47 s.", "Its runs, timed or not, include those on the perfect crystal, and any on an element, but not those behind its hull of competing phases."]}}